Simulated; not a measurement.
{"material": "amorphous Ga₂O₃ on Si₃Ge", "family": "amorphous insulators on silicon, germanium and other cubic channels", "design": {"channel": "Si3Ge", "host": "Ga", "guest": null, "share": 0.2, "nitrogen": 0}, "what": "one periodic stack of amorphous Ga₂O₃ and Si₃Ge(001), with two interfaces", "formula": "Ga56Ge24O100Si64", "method": "A stack is periodic, with two abrupt interfaces on Si₃Ge(001), and has no native oxide, interlayer, hydrogen or fixed charge. The insulator has just enough extra anions to take the electrons of the faces' cut bonds. The channel is an unstrained, ordered cell of eight atoms, and not a random alloy. The insulator was melted and quenched between the faces by the learned potential PET-MAD, with every mass set to 25 u, under restraints that keep the channel whole, its back bonds free of anions, the anions apart and the film unpolarised. Then r²SCAN relaxed it for up to about eight steps at one k-point, with the channel's inner planes held, and lined up the two sides by the potentials at their atoms. The insulator's edges are medians over 6 cells of the glass alone, which PET-MAD quenched and r²SCAN relaxed. They are from PBE0 with 1/ε∞ of exact exchange, in one snapshot of PET-MAD's zero-point and 300 K vibrations. The channel's edges are HSE06's at r²SCAN's lattice, with the valence edge raised as spin–orbit coupling raises r²SCAN's. The code is our DFT code, but for the channel's lattice and spin–orbit shift and the glass's ε∞, which are VASP's.", "check_against_measurements": {"summary": "This method failed its check, against internal photoemission from one group on 12 channels and photoemission from seven groups on silicon. Between channels, a change in the insulator's conduction edge over the channel's valence edge was 0.68 eV off (root mean square), where 0.5 was allowed and predicting no change gives 0.70. A change of insulator was 0.69 eV off for electrons, against 0.64, and 0.87 for holes, against 0.92. Without silica, both were about twice as far off as predicting no change. Against internal photoemission, the conduction edges of insulators other than silica lay 0.5 eV too low on silicon, on average, and 0.5 eV too high on germanium. Barriers for holes were 0.7 eV too high on average, and Al₂O₃'s and HfO₂'s on silicon 0.9 to 2.3 eV too high. Nine of the alloy channels weren't compared, SiGe among them. The channel's gap, which the barrier for electrons subtracts, is unchecked, as are the density, the permittivity and the bonds.", "properties": {}}, "caveats": ["The potential feels no long-range field, and it sets where the ions near the interface end up, and so the interface's dipole. Melting eight pairs again in r²SCAN moved their mean barriers by up to 0.7 eV, and the standard errors leave that out.", "A stack has a gap if r²SCAN gives it over 0.3 eV at its one k-point. The others are averaged in, and the mean is unsound if they are the majority.", "By our own rule, a cell is partly crystallised if its cations' strongest Bragg peak is over half a perfect crystal's. Glassy ones have 0.15 to 0.4 of it, and some lie between.", "The hybrid's gaps of these glasses can miss those of real films by about 2 eV either way. Silica's is 9.9 eV against a measured 8.9 (Afanas'ev and Stesmans, 2000)."], "this_stack": {"electron_barrier_ev": null, "hole_barrier_ev": null, "r2scan_gap_at_one_k_point_ev": 0.006}, "mean_of_all_stacks": {"electron_barrier_ev": null, "hole_barrier_ev": null, "percent_with_a_gap": 10.0}, "partly_crystallised": false, "strongest_bragg_peak_of_the_cations": 0.178, "mean_atom_of_the_channel_faces": {"bonds_to_insulator_anions": 2.0, "bonds_to_insulator_cations": 0.0, "bonds_along_the_face": 0.0, "share_with_under_four_bonds": 0.0}, "largest_force_left_ev_angstrom": 0.055, "quench_ps": 14.7, "structure_from_learned_potential": {"lattice_angstrom": [[10.99, 0.0, 0.0], [0.0, 10.99, 0.0], [0.0, 0.0, 32.092]], "sites_fractional": [["Si", 0.0313, 0.0236, 0.4306], ["Si", 0.2247, 0.2432, 0.4352], ["Si", 0.9668, 0.4792, 0.4297], ["Si", 0.2747, 0.759, 0.4278], ["Si", 0.477, 0.9714, 0.4321], ["Si", 0.7729, 0.2638, 0.4233], ["Si", 0.5331, 0.517, 0.43], ["Si", 0.7417, 0.7248, 0.4292], ["Ge", 0.1211, 0.377, 0.3887], ["Si", 0.3764, 0.1311, 0.3923], ["Ge", 0.1274, 0.8708, 0.388], ["Si", 0.3858, 0.6217, 0.3868], ["Ge", 0.6259, 0.3721, 0.3843], ["Si", 0.8882, 0.1242, 0.3852], ["Ge", 0.6274, 0.8734, 0.3891], ["Si", 0.8766, 0.6237, 0.3839], ["Si", 0.0032, 0.2522, 0.3421], ["Ge", 0.2535, 0.0043, 0.3447], ["Si", 0.0014, 0.751, 0.3432], ["Ge", 0.2521, 0.5012, 0.3444], ["Si", 0.4963, 0.2468, 0.3442], ["Ge", 0.7528, 0.0008, 0.3442], ["Si", 0.5033, 0.7499, 0.3431], ["Ge", 0.7504, 0.5008, 0.3409], ["Si", 0.1236, 0.1264, 0.2997], ["Si", 0.3764, 0.3736, 0.2997], ["Si", 0.1236, 0.6264, 0.2997], ["Si", 0.3764, 0.8736, 0.2997], ["Si", 0.6236, 0.1264, 0.2997], ["Si", 0.8764, 0.3736, 0.2997], ["Si", 0.6236, 0.6264, 0.2997], ["Si", 0.8764, 0.8736, 0.2997], ["Si", 0.9986, 0.0014, 0.2578], ["Si", 0.2514, 0.2486, 0.2578], ["Si", 0.9986, 0.5014, 0.2578], ["Si", 0.2514, 0.7486, 0.2578], ["Si", 0.4986, 0.0014, 0.2578], ["Si", 0.7514, 0.2486, 0.2578], ["Si", 0.4986, 0.5014, 0.2578], ["Si", 0.7514, 0.7486, 0.2578], ["Ge", 0.1236, 0.3736, 0.215], ["Si", 0.3764, 0.1264, 0.215], ["Ge", 0.1236, 0.8736, 0.215], ["Si", 0.3764, 0.6264, 0.215], ["Ge", 0.6236, 0.3736, 0.215], ["Si", 0.8764, 0.1264, 0.215], ["Ge", 0.6236, 0.8736, 0.215], ["Si", 0.8764, 0.6264, 0.215], ["Si", 0.9986, 0.2486, 0.1712], ["Ge", 0.2514, 0.0014, 0.1712], ["Si", 0.9986, 0.7486, 0.1712], ["Ge", 0.2514, 0.5014, 0.1712], ["Si", 0.4986, 0.2486, 0.1712], ["Ge", 0.7514, 0.0014, 0.1712], ["Si", 0.4986, 0.7486, 0.1712], ["Ge", 0.7514, 0.5014, 0.1712], ["Si", 0.1236, 0.1264, 0.1284], ["Si", 0.3764, 0.3736, 0.1284], ["Si", 0.1236, 0.6264, 0.1284], ["Si", 0.3764, 0.8736, 0.1284], ["Si", 0.6236, 0.1264, 0.1284], ["Si", 0.8764, 0.3736, 0.1284], ["Si", 0.6236, 0.6264, 0.1284], ["Si", 0.8764, 0.8736, 0.1284], ["Si", 0.0051, 0.9973, 0.0856], ["Si", 0.2489, 0.2506, 0.0858], ["Si", 0.0014, 0.499, 0.0846], ["Si", 0.2533, 0.7466, 0.0851], ["Si", 0.5016, 0.9995, 0.0851], ["Si", 0.7531, 0.247, 0.0853], ["Si", 0.5024, 0.4965, 0.0877], ["Si", 0.753, 0.7494, 0.0866], ["Ge", 0.1209, 0.3692, 0.0395], ["Si", 0.38, 0.1306, 0.0443], ["Ge", 0.1289, 0.8686, 0.0404], ["Si", 0.3846, 0.6212, 0.0451], ["Ge", 0.6223, 0.3701, 0.0434], ["Si", 0.8849, 0.1266, 0.0437], ["Ge", 0.6276, 0.8712, 0.0421], ["Si", 0.8812, 0.6307, 0.0436], ["Si", 0.0198, 0.2204, 0.9953], ["Ge", 0.2465, 0.0188, 0.9983], ["Si", 0.9848, 0.7646, 0.997], ["Ge", 0.2761, 0.481, 0.9989], ["Si", 0.4812, 0.2663, 0.9992], ["Ge", 0.7799, 0.9835, 1.0], ["Si", 0.5225, 0.7231, 0.0014], ["Ge", 0.7361, 0.518, 0.0021], ["O", 0.5667, 0.2599, 0.6229], ["O", 0.6301, 0.4803, 0.669], ["Ga", 0.8214, 0.5297, 0.5833], ["O", 0.42, 0.9659, 0.7928], ["O", 0.5487, 0.1965, 0.9622], ["Ga", 0.4586, 0.785, 0.9108], ["Ga", 0.4536, 0.2657, 0.764], ["Ga", 0.0256, 0.7643, 0.7784], ["O", 0.1487, 0.5951, 0.8728], ["O", 0.792, 0.576, 0.8756], ["Ga", 0.6791, 0.693, 0.8888], ["Ga", 0.871, 0.6194, 0.5027], ["Ga", 0.4665, 0.7378, 0.7102], ["Ga", 0.5982, 0.4395, 0.5217], ["Ga", 0.7986, 0.8379, 0.8154], ["O", 0.7495, 0.5216, 0.5275], ["O", 0.9557, 0.9083, 0.8013], ["Ga", 0.781, 0.4278, 0.904], ["O", 0.8638, 0.696, 0.7912], ["O", 0.301, 0.1645, 0.6248], ["Ga", 0.8639, 0.1929, 0.7152], ["O", 0.1695, 0.6645, 0.6525], ["Ga", 0.9984, 0.4069, 0.669], ["O", 0.3211, 0.2468, 0.8006], ["O", 0.3682, 0.3991, 0.8752], ["O", 0.2403, 0.3209, 0.7246], ["Ga", 0.4878, 0.5601, 0.7837], ["Ga", 0.9823, 0.9669, 0.8558], ["O", 0.8998, 0.9078, 0.5584], ["O", 0.8843, 0.865, 0.9839], ["Ga", 0.0023, 0.7838, 0.5784], ["O", 0.8597, 0.4397, 0.7908], ["O", 0.3662, 0.5886, 0.8197], ["O", 0.3612, 0.8416, 0.685], ["Ga", 0.7397, 0.6224, 0.6677], ["O", 0.131, 0.1292, 0.4437], ["Ga", 0.2223, 0.3799, 0.5292], ["Ga", 0.3715, 0.4913, 0.592], ["Ga", 0.5317, 0.8298, 0.8094], ["O", 0.0931, 0.6012, 0.7817], ["O", 0.4675, 0.2469, 0.7037], ["Ga", 0.0062, 0.2439, 0.8963], ["O", 0.7048, 0.1959, 0.4606], ["Ga", 0.0227, 0.7293, 0.6785], ["O", 0.5274, 0.5185, 0.5674], ["O", 0.4091, 0.0614, 0.5576], ["Ga", 0.506, 0.054, 0.84], ["Ga", 0.6451, 0.9203, 0.6732], ["Ga", 0.2989, 0.7622, 0.6376], ["O", 0.6651, 0.7327, 0.832], ["Ga", 0.2141, 0.6437, 0.8208], ["O", 0.2491, 0.3147, 0.4786], ["Ga", 0.513, 0.48, 0.8694], ["O", 0.0724, 0.8269, 0.7239], ["Ga", 0.5642, 0.673, 0.5875], ["O", 0.4366, 0.7846, 0.9674], ["O", 0.0598, 0.3206, 0.7931], ["O", 0.5151, 0.0175, 0.6523], ["O", 0.6024, 0.8203, 0.5639], ["O", 0.3692, 0.87, 0.4385], ["O", 0.623, 0.6258, 0.9839], ["O", 0.3866, 0.5886, 0.7065], ["Ga", 0.3443, 0.0078, 0.6555], ["O", 0.5612, 0.1696, 0.7937], ["O", 0.8762, 0.1601, 0.5277], ["O", 0.8068, 0.7472, 0.4743], ["O", 0.6357, 0.6227, 0.4376], ["O", 0.2716, 0.9117, 0.6152], ["O", 0.9544, 0.0552, 0.6957], ["O", 0.0809, 0.8888, 0.8941], ["Ga", 0.6828, 0.0801, 0.7693], ["Ga", 0.2554, 0.9623, 0.805], ["O", 0.7968, 0.3534, 0.5841], ["Ga", 0.5737, 0.2103, 0.9072], ["O", 0.1631, 0.3051, 0.8874], ["O", 0.6679, 0.0442, 0.7126], ["O", 0.3405, 0.4289, 0.6515], ["Ga", 0.713, 0.3558, 0.6366], ["O", 0.6487, 0.0885, 0.8749], ["Ga", 0.4682, 0.2143, 0.5754], ["O", 0.9751, 0.1339, 0.8537], ["O", 0.9514, 0.3326, 0.7173], ["O", 0.7183, 0.6441, 0.61], ["O", 0.3471, 0.3351, 0.5671], ["O", 0.2896, 0.7918, 0.8993], ["O", 0.7643, 0.95, 0.6323], ["Ga", 0.9275, 0.0007, 0.6405], ["O", 0.9924, 0.5399, 0.4752], ["O", 0.8688, 0.6901, 0.693], ["O", 0.8666, 0.3709, 0.4397], ["O", 0.9341, 0.639, 0.5591], ["O", 0.2352, 0.537, 0.949], ["O", 0.504, 0.4648, 0.476], ["O", 0.1158, 0.3118, 0.644], ["Ga", 0.5084, 0.9439, 0.5311], ["O", 0.0457, 0.7003, 0.9574], ["O", 0.1227, 0.1197, 0.9865], ["O", 0.6581, 0.035, 0.5469], ["O", 0.8329, 0.8958, 0.8702], ["Ga", 0.9865, 0.0267, 0.5264], ["O", 0.6152, 0.7568, 0.681], ["O", 0.0867, 0.3107, 0.5591], ["O", 0.2569, 0.5437, 0.5484], ["O", 0.9678, 0.26, 0.9505], ["Ga", 0.2378, 0.9556, 0.9002], ["O", 0.4836, 0.8883, 0.8626], ["Ga", 0.2371, 0.5346, 0.6855], ["O", 0.3041, 0.0124, 0.9472], ["O", 0.4956, 0.4245, 0.7504], ["O", 0.3827, 0.365, 0.9819], ["Ga", 0.1015, 0.9942, 0.7201], ["O", 0.3678, 0.8344, 0.5328], ["O", 0.5899, 0.2748, 0.5359], ["Ga", 0.585, 0.1634, 0.6728], ["Ga", 0.4772, 0.4337, 0.692], ["Ga", 0.9263, 0.2577, 0.5701], ["Ga", 0.1809, 0.2312, 0.7688], ["O", 0.6069, 0.5013, 0.8199], ["Ga", 0.7727, 0.5671, 0.816], ["Ga", 0.2557, 0.7018, 0.524], ["O", 0.0041, 0.8461, 0.6335], ["Ga", 0.0094, 0.4601, 0.7607], ["Ga", 0.1472, 0.1896, 0.5976], ["O", 0.8849, 0.3378, 0.8707], ["O", 0.229, 0.6896, 0.4691], ["Ga", 0.2291, 0.4622, 0.8991], ["Ga", 0.2541, 0.2507, 0.6737], ["O", 0.5316, 0.9977, 0.4776], ["O", 0.1381, 0.062, 0.5527], ["O", 0.7602, 0.0513, 0.9511], ["O", 0.2259, 0.0715, 0.6911], ["O", 0.0779, 0.5204, 0.7046], ["O", 0.1842, 0.8077, 0.8062], ["Ga", 0.264, 0.9491, 0.5587], ["O", 0.1463, 0.8025, 0.5522], ["O", 0.4095, 0.6587, 0.6131], ["O", 0.8648, 0.4798, 0.6428], ["O", 0.5231, 0.6266, 0.8968], ["O", 0.4358, 0.1631, 0.8771], ["Ga", 0.2978, 0.2366, 0.8593], ["O", 0.9773, 0.1359, 0.6094], ["O", 0.6704, 0.9343, 0.795], ["O", 0.8072, 0.4632, 0.9574], ["O", 0.1525, 0.0615, 0.7703], ["Ga", 0.704, 0.1638, 0.5149], ["Ga", 0.7384, 0.9169, 0.5752], ["Ga", 0.7194, 0.9636, 0.9058], ["O", 0.6428, 0.8216, 0.9217], ["Ga", 0.9027, 0.2774, 0.8146], ["O", 0.7476, 0.232, 0.6744], ["O", 0.6232, 0.3679, 0.8949], ["O", 0.9834, 0.9691, 0.4742], ["Ga", 0.1382, 0.7238, 0.912], ["O", 0.5144, 0.7203, 0.7645], ["O", 0.8257, 0.172, 0.772], ["O", 0.2358, 0.0556, 0.8536]]}, "structure_after_r2scan": {"lattice_angstrom": [[10.99, 0.0, 0.0], [0.0, 10.99, 0.0], [0.0, 0.0, 32.092]], "sites_fractional": [["Si", 0.0235, 0.0244, 0.4303], ["Si", 0.2185, 0.2412, 0.4353], ["Si", 0.9597, 0.4789, 0.4304], ["Si", 0.2707, 0.7603, 0.4275], ["Si", 0.4716, 0.973, 0.4322], ["Si", 0.7671, 0.2635, 0.4231], ["Si", 0.5265, 0.5191, 0.429], ["Si", 0.7365, 0.7239, 0.4289], ["Ge", 0.1175, 0.3788, 0.3895], ["Si", 0.3727, 0.1325, 0.3929], ["Ge", 0.1218, 0.8716, 0.3883], ["Si", 0.3813, 0.6231, 0.3863], ["Ge", 0.6211, 0.3728, 0.3842], ["Si", 0.8834, 0.1251, 0.3849], ["Ge", 0.6247, 0.8757, 0.3897], ["Si", 0.8738, 0.6242, 0.3842], ["Si", 0.0017, 0.2519, 0.3426], ["Ge", 0.2517, 0.004, 0.3452], ["Si", 0.9995, 0.7495, 0.3431], ["Ge", 0.25, 0.5004, 0.3442], ["Si", 0.4941, 0.2455, 0.344], ["Ge", 0.7514, 0.0002, 0.3438], ["Si", 0.5025, 0.7499, 0.3435], ["Ge", 0.7491, 0.5001, 0.3413], ["Si", 0.1236, 0.1264, 0.2997], ["Si", 0.3764, 0.3736, 0.2997], ["Si", 0.1236, 0.6264, 0.2997], ["Si", 0.3764, 0.8736, 0.2997], ["Si", 0.6236, 0.1264, 0.2997], ["Si", 0.8764, 0.3736, 0.2997], ["Si", 0.6236, 0.6264, 0.2997], ["Si", 0.8764, 0.8736, 0.2997], ["Si", 0.9986, 0.0014, 0.2578], ["Si", 0.2514, 0.2486, 0.2578], ["Si", 0.9986, 0.5014, 0.2578], ["Si", 0.2514, 0.7486, 0.2578], ["Si", 0.4986, 0.0014, 0.2578], ["Si", 0.7514, 0.2486, 0.2578], ["Si", 0.4986, 0.5014, 0.2578], ["Si", 0.7514, 0.7486, 0.2578], ["Ge", 0.1236, 0.3736, 0.215], ["Si", 0.3764, 0.1264, 0.215], ["Ge", 0.1236, 0.8736, 0.215], ["Si", 0.3764, 0.6264, 0.215], ["Ge", 0.6236, 0.3736, 0.215], ["Si", 0.8764, 0.1264, 0.215], ["Ge", 0.6236, 0.8736, 0.215], ["Si", 0.8764, 0.6264, 0.215], ["Si", 0.9986, 0.2486, 0.1712], ["Ge", 0.2514, 0.0014, 0.1712], ["Si", 0.9986, 0.7486, 0.1712], ["Ge", 0.2514, 0.5014, 0.1712], ["Si", 0.4986, 0.2486, 0.1712], ["Ge", 0.7514, 0.0014, 0.1712], ["Si", 0.4986, 0.7486, 0.1712], ["Ge", 0.7514, 0.5014, 0.1712], ["Si", 0.1236, 0.1264, 0.1284], ["Si", 0.3764, 0.3736, 0.1284], ["Si", 0.1236, 0.6264, 0.1284], ["Si", 0.3764, 0.8736, 0.1284], ["Si", 0.6236, 0.1264, 0.1284], ["Si", 0.8764, 0.3736, 0.1284], ["Si", 0.6236, 0.6264, 0.1284], ["Si", 0.8764, 0.8736, 0.1284], ["Si", 0.0042, 0.9982, 0.0858], ["Si", 0.2468, 0.252, 0.0859], ["Si", 0.9993, 0.5004, 0.0849], ["Si", 0.2517, 0.7477, 0.0855], ["Si", 0.5003, 0.0005, 0.0855], ["Si", 0.7514, 0.2486, 0.0856], ["Si", 0.5015, 0.4966, 0.0878], ["Si", 0.75, 0.752, 0.0865], ["Ge", 0.118, 0.3715, 0.0391], ["Si", 0.3772, 0.1308, 0.0447], ["Ge", 0.1275, 0.8696, 0.0401], ["Si", 0.3813, 0.6216, 0.0457], ["Ge", 0.6214, 0.3709, 0.0427], ["Si", 0.8819, 0.1276, 0.0442], ["Ge", 0.6233, 0.8736, 0.0412], ["Si", 0.8775, 0.6314, 0.0439], ["Si", 0.0155, 0.2213, 0.9966], ["Ge", 0.2416, 0.0228, 0.9992], ["Si", 0.9791, 0.7667, 0.9987], ["Ge", 0.274, 0.4826, 0.0], ["Si", 0.4766, 0.2676, 0.0004], ["Ge", 0.7774, 0.9858, 0.0009], ["Si", 0.5165, 0.7238, 0.0022], ["Ge", 0.7315, 0.5227, 0.0027], ["O", 0.5456, 0.2606, 0.6223], ["O", 0.6056, 0.4826, 0.6689], ["Ga", 0.8005, 0.5339, 0.5836], ["O", 0.402, 0.9671, 0.794], ["O", 0.5408, 0.1965, 0.9626], ["Ga", 0.4444, 0.7892, 0.9123], ["Ga", 0.4373, 0.2696, 0.7645], ["Ga", 0.0076, 0.7648, 0.7791], ["O", 0.1344, 0.5981, 0.8741], ["O", 0.7749, 0.5791, 0.8757], ["Ga", 0.6636, 0.6972, 0.8893], ["Ga", 0.8589, 0.618, 0.5031], ["Ga", 0.4418, 0.7408, 0.7103], ["Ga", 0.5817, 0.4431, 0.5212], ["Ga", 0.7816, 0.842, 0.8155], ["O", 0.7335, 0.5233, 0.5272], ["O", 0.9399, 0.9106, 0.8022], ["Ga", 0.7656, 0.4317, 0.9047], ["O", 0.8461, 0.6992, 0.7915], ["O", 0.273, 0.167, 0.6254], ["Ga", 0.8426, 0.2003, 0.7157], ["O", 0.1455, 0.6698, 0.6517], ["Ga", 0.9739, 0.4151, 0.6692], ["O", 0.3033, 0.2512, 0.8008], ["O", 0.3517, 0.4028, 0.8751], ["O", 0.2165, 0.3187, 0.7244], ["Ga", 0.4691, 0.5644, 0.7844], ["Ga", 0.9663, 0.9693, 0.8568], ["O", 0.8785, 0.9092, 0.5576], ["O", 0.88, 0.8671, 0.9843], ["Ga", 0.9823, 0.7873, 0.5785], ["O", 0.8417, 0.4427, 0.7923], ["O", 0.3493, 0.5937, 0.8207], ["O", 0.3358, 0.8438, 0.6848], ["Ga", 0.7145, 0.6255, 0.6674], ["O", 0.1257, 0.1266, 0.4435], ["Ga", 0.2043, 0.3805, 0.5289], ["Ga", 0.3511, 0.4938, 0.5915], ["Ga", 0.5149, 0.8329, 0.8095], ["O", 0.0741, 0.6012, 0.7834], ["O", 0.4505, 0.2528, 0.7045], ["Ga", 0.9901, 0.2462, 0.8976], ["O", 0.6935, 0.1968, 0.4597], ["Ga", 0.9981, 0.7336, 0.6784], ["O", 0.5068, 0.5223, 0.5661], ["O", 0.3888, 0.0655, 0.5572], ["Ga", 0.4896, 0.0557, 0.8416], ["Ga", 0.6223, 0.9226, 0.6736], ["Ga", 0.276, 0.7654, 0.6366], ["O", 0.6486, 0.7357, 0.832], ["Ga", 0.1962, 0.6451, 0.8217], ["O", 0.2387, 0.3119, 0.4792], ["Ga", 0.4963, 0.4839, 0.8701], ["O", 0.0478, 0.8282, 0.7245], ["Ga", 0.5418, 0.6769, 0.5866], ["O", 0.4265, 0.7833, 0.9686], ["O", 0.0397, 0.3205, 0.7929], ["O", 0.491, 0.0206, 0.6533], ["O", 0.5824, 0.8239, 0.5631], ["O", 0.3659, 0.8698, 0.4391], ["O", 0.6175, 0.6284, 0.9835], ["O", 0.3619, 0.5923, 0.7067], ["Ga", 0.3204, 0.01, 0.6559], ["O", 0.5424, 0.1717, 0.7943], ["O", 0.8555, 0.1611, 0.5274], ["O", 0.7992, 0.7471, 0.4743], ["O", 0.6308, 0.6221, 0.4374], ["O", 0.2519, 0.9152, 0.6144], ["O", 0.9322, 0.061, 0.6967], ["O", 0.0666, 0.8917, 0.8946], ["Ga", 0.6636, 0.0833, 0.7693], ["Ga", 0.2376, 0.9635, 0.8059], ["O", 0.7762, 0.3569, 0.5848], ["Ga", 0.5585, 0.2142, 0.9078], ["O", 0.146, 0.3088, 0.887], ["O", 0.6454, 0.0463, 0.7131], ["O", 0.318, 0.4358, 0.6505], ["Ga", 0.6895, 0.3584, 0.6367], ["O", 0.6328, 0.0909, 0.876], ["Ga", 0.4516, 0.2176, 0.5739], ["O", 0.959, 0.1362, 0.8548], ["O", 0.9264, 0.3421, 0.7177], ["O", 0.6946, 0.6474, 0.6095], ["O", 0.3294, 0.3369, 0.5668], ["O", 0.2762, 0.7958, 0.8998], ["O", 0.7419, 0.9546, 0.6327], ["Ga", 0.9052, 0.0053, 0.6415], ["O", 0.9824, 0.5378, 0.4766], ["O", 0.843, 0.6969, 0.692], ["O", 0.8603, 0.3698, 0.4399], ["O", 0.9159, 0.6409, 0.56], ["O", 0.2277, 0.5369, 0.95], ["O", 0.4914, 0.4682, 0.4747], ["O", 0.0873, 0.3155, 0.644], ["Ga", 0.4887, 0.947, 0.5314], ["O", 0.0373, 0.7012, 0.9584], ["O", 0.1178, 0.1214, 0.9854], ["O", 0.6374, 0.0415, 0.5489], ["O", 0.8164, 0.899, 0.8703], ["Ga", 0.9649, 0.0287, 0.5258], ["O", 0.5897, 0.7592, 0.6807], ["O", 0.067, 0.3113, 0.5581], ["O", 0.2376, 0.5448, 0.5475], ["O", 0.9597, 0.2627, 0.9521], ["Ga", 0.223, 0.9597, 0.9015], ["O", 0.4702, 0.8912, 0.8631], ["Ga", 0.2143, 0.5403, 0.684], ["O", 0.2978, 0.0117, 0.9476], ["O", 0.4716, 0.4299, 0.751], ["O", 0.3796, 0.367, 0.9824], ["Ga", 0.0766, 0.9953, 0.7216], ["O", 0.3474, 0.8395, 0.532], ["O", 0.5712, 0.2776, 0.5343], ["Ga", 0.563, 0.1663, 0.673], ["Ga", 0.4528, 0.4363, 0.6921], ["Ga", 0.9041, 0.2603, 0.5698], ["Ga", 0.1628, 0.232, 0.7698], ["O", 0.5889, 0.5048, 0.82], ["Ga", 0.7542, 0.5707, 0.8165], ["Ga", 0.2372, 0.7037, 0.5238], ["O", 0.9818, 0.8513, 0.6335], ["Ga", 0.9899, 0.4619, 0.7616], ["Ga", 0.1236, 0.1898, 0.5965], ["O", 0.8683, 0.3392, 0.8717], ["O", 0.2204, 0.6916, 0.4684], ["Ga", 0.2133, 0.464, 0.9004], ["Ga", 0.2179, 0.2471, 0.674], ["O", 0.5228, 0.0015, 0.4784], ["O", 0.1164, 0.0627, 0.5521], ["O", 0.7554, 0.053, 0.9517], ["O", 0.1973, 0.0702, 0.6905], ["O", 0.0571, 0.526, 0.7049], ["O", 0.1668, 0.8087, 0.8062], ["Ga", 0.2431, 0.952, 0.5581], ["O", 0.1268, 0.803, 0.552], ["O", 0.3867, 0.6634, 0.6115], ["O", 0.8404, 0.4869, 0.6432], ["O", 0.508, 0.6309, 0.8968], ["O", 0.4203, 0.1683, 0.8775], ["Ga", 0.2821, 0.2411, 0.8595], ["O", 0.9549, 0.1369, 0.6088], ["O", 0.6537, 0.9374, 0.795], ["O", 0.8002, 0.4671, 0.9572], ["O", 0.1361, 0.0623, 0.7709], ["Ga", 0.6831, 0.1633, 0.5136], ["Ga", 0.718, 0.9204, 0.5756], ["Ga", 0.7061, 0.9676, 0.9072], ["O", 0.6285, 0.8258, 0.922], ["Ga", 0.8844, 0.28, 0.8159], ["O", 0.726, 0.2356, 0.6747], ["O", 0.6075, 0.3722, 0.8951], ["O", 0.971, 0.9714, 0.4736], ["Ga", 0.1263, 0.7272, 0.9129], ["O", 0.4942, 0.7239, 0.7645], ["O", 0.8051, 0.1776, 0.7727], ["O", 0.2214, 0.0578, 0.8544]]}, "definitions": "The barrier for holes is the channel's valence edge less the insulator's, and that for electrons is the insulator's conduction edge less the channel's. By our own rule, the glass's valence edge passes over one filled level for every 20 anions, which in oxides usually puts it 0.2 to 0.7 eV under the highest, and with nitrogen can put it further. Its conduction edge passes over up to as many empty levels that are spread over fewer than ten atoms.", "notes_on_the_results": {"why_null": "Most of this design's stacks have no gap, so charge can cross their interfaces and pin the line-up. The mean barriers are left null, as are those of each stack with no gap."}, "run_times": ["r²SCAN and HSE06 on the channel's crystal in our DFT code (8 atoms): 120 s on 16 vCPUs (Intel Xeon).", "melt, quench and vibrations of the glass with PET-MAD, 6 runs (125 atoms): 2,142 to 2,286 s each on 4 vCPUs (AMD EPYC).", "r²SCAN relaxation of the glass in our DFT code, 6 runs (125 atoms): 135 to 645 s each on 16 vCPUs (AMD EPYC, Intel Xeon).", "levels of the glass in our DFT code, once with HSE06 and twice with dielectric-dependent PBE0, 6 runs (125 atoms): 434 to 827 s each on 16 vCPUs (AMD EPYC).", "melt and quench of the insulator on the channel with PET-MAD, 10 runs (244 atoms): 717 to 1,401 s each on 16 vCPUs (AMD EPYC, Intel Xeon).", "r²SCAN relaxation of the stack in our DFT code, 10 runs (244 atoms): 132 to 414 s each on 16 vCPUs (AMD EPYC, Intel Xeon)."]}